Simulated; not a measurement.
{"formula": "C14H8Br2", "space_group": "P2_1", "property": "spin–orbit splittings at the band edges", "method": {"name": "r²SCAN with spin–orbit coupling", "program": "dft", "known_error": "In our tests on 11 semiconductors with no atom heavier than tellurium, r²SCAN's split-off energies were typically 5% under the measured ones (in Carrier and Wei, arXiv:cond-mat/0403409), while its gaps are usually too narrow, and its spin splittings have had only one test against measurement (Sakano et al., arXiv:1205.3005)."}, "notes": ["The bands, and so the gap, were made self-consistent with spin–orbit coupling, with no atom moved.", "Coordinates of k are in the reciprocal axes of the conventional cell.", "The remaining notes are on the crystal's structure and ground state.", "In a crystal of molecules, the gap in r²SCAN+rVV10 was typically 35 to 45% narrower than by G₀W₀ in our tests."], "values": {"r²SCAN_gap_without_the_coupling_eV": 2.99, "r²SCAN_gap_with_the_coupling_eV": 2.98, "valence_top_at": "near k = (0, 0.42, 0)", "conduction_bottom_at": "near k = (0.49, 0.49, −0.39)", "valence_spin_splitting_meV": 1, "conduction_spin_splitting_meV": 0}, "structure": {"cell": {"a": 6.815, "b": 3.886, "c": 20.286, "beta": 94.3}, "sites": [["C", "2a", -0.0031, -0.0016, 0.2842], ["C", "2a", 0.0071, 0.0803, 0.2149], ["C", "2a", 0.0134, 0.2459, 0.0796], ["C", "2a", 0.0371, 0.3422, 0.5812], ["C", "2a", 0.1341, 0.7671, 0.3877], ["C", "2a", 0.1471, 0.8309, 0.8866], ["C", "2a", 0.1557, 0.7472, 0.8194], ["C", "2a", 0.1531, 0.8401, 0.3222], ["C", "2a", 0.1772, 0.5816, 0.6847], ["C", "2a", 0.1702, 0.0739, 0.1136], ["C", "2a", 0.1709, 0.995, 0.1797], ["C", "2a", 0.1899, 0.5, 0.6176], ["C", "2a", 0.327, 0.8264, 0.7862], ["C", "2a", 0.3375, 0.7457, 0.7214], ["H", "2a", 0.0195, 0.3101, 0.0279], ["H", "2a", 0.0491, 0.2783, 0.5297], ["H", "2a", 0.2707, 0.9632, 0.912], ["H", "2a", 0.2892, 0.7776, 0.3007], ["H", "2a", 0.2962, 0.8618, 0.2036], ["H", "2a", 0.3235, 0.5635, 0.5944], ["H", "2a", 0.4483, 0.9524, 0.8143], ["H", "2a", 0.4675, 0.8061, 0.6957], ["Br", "2a", 0.3488, 0.5653, 0.4393], ["Br", "2a", 0.3835, 0.9321, 0.0649]], "relaxed_in": "r²SCAN+rVV10", "starting_structure": "a measured one from the Crystallography Open Database"}, "ground_state": {"method": "r²SCAN+rVV10", "program": "dft", "energy_above_hull_meV_per_atom": 154, "magnetic_order": "none"}, "notes_on_the_results": {"notes": ["Without the coupling, neither edge is a threefold level that lies clear of the other bands, so no split-off energy is given.", "Spins at the valence edge: the band's two branches lie 1.5 meV apart. The edge lies 0.135 Å⁻¹ from the zone-boundary point k = (0, 0.5, 0), where time reversal makes them meet, and 5.8 meV higher than the band there. That is more than the splitting, so the edge has been moved by something else, and no linear coefficient describes it.", "Spins at the conduction edge: the band's two branches lie within 1 meV of each other. At the zone-boundary point k = (0.5, 0.5, −0.5) the level is fourfold, or nearly, so no one linear coefficient describes it."]}, "run_times": {"this_property": ["r²SCAN single point (48 atoms, 18 k-points): 38 s on 4 vCPUs (AMD EPYC).", "r²SCAN single point (48 atoms, 80 k-points): 18 s on 16 vCPUs (AMD EPYC).", "r²SCAN single point with band energies, 3 runs (48 atoms, 18 k-points): from 13 s (bands at 15 k-points) to 21 s (bands at 55 k-points) on 16 vCPUs (AMD EPYC), summing to 49 s.", "r²SCAN+SOC single point with band energies (48 atoms, 18 k-points, with a search for the band edges over many further k-points): 2.1 min on 16 vCPUs (AMD EPYC).", "Together these used 54 vCPU-minutes."]}}